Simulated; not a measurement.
{"series": "Ions by the loss of X from InHX, in the gas", "what_changes": "the ligand X", "about": "These values are gathered from the members' own records, and the series may have further members that aren't given here. A pair of members is compared in the methods that have both. The methods disagree on it if two put it in opposite orders, each by more than any stated margin, and it's otherwise too close to tell if one is within that margin. Signs are counted likewise. A percentage is null where the mean size is within the margin. Agreement between methods doesn't show that they're right.", "quantities": [{"quantity": "the threshold at 0 K of dissociative attachment, with the electron on what is lost, in eV", "methods_and_checks": ["A threshold is the least energy that an electron has to bring for the parts at rest, with no barrier or resonance calculated, and a negative one means that the step gives out energy. Single points in PySCF, in a triple-zeta basis with diffuse functions (quadruple zeta for CCSD(T)), on ωB97X-D3(BJ) structures, with a shared spin–orbit shift and, unless the value is vertical, zero-point energy. A member may never have been made. Each ion has the lowest form that any start reached. Other isomers weren't searched for, and may lie lower. Thresholds of attachment aren't checked against measurements."], "members": [{"member": "e⁻ + InH2 → InH + H⁻ (X = H)", "ωB97M-V": 0.69, "PBE0-D3(BJ)": 0.84, "r²SCAN-D4": 0.88, "B2GP-PLYP-D3(BJ)": 0.8, "CCSD(T)": 0.64}, {"member": "e⁻ + InHMe → InH + CH3⁻ (X = Me)", "ωB97M-V": 1.1, "PBE0-D3(BJ)": 1.23, "r²SCAN-D4": 1.24, "B2GP-PLYP-D3(BJ)": 1.1, "CCSD(T)": 1.0}, {"member": "e⁻ + InHEt → InH + C2H5⁻ (X = Et)", "ωB97M-V": 1.17, "PBE0-D3(BJ)": 1.31, "r²SCAN-D4": 1.32, "B2GP-PLYP-D3(BJ)": 1.21, "CCSD(T)": 1.1}, {"member": "e⁻ + InHF → InH + F⁻ (X = F)", "ωB97M-V": 0.25, "PBE0-D3(BJ)": 0.34, "r²SCAN-D4": 0.53, "B2GP-PLYP-D3(BJ)": 0.2, "CCSD(T)": 0.21}, {"member": "e⁻ + InHCl → InH + Cl⁻ (X = Cl)", "ωB97M-V": -0.87, "PBE0-D3(BJ)": -0.74, "r²SCAN-D4": -0.64, "B2GP-PLYP-D3(BJ)": -0.85, "CCSD(T)": -0.91}, {"member": "e⁻ + InHBr → InH + Br⁻ (X = Br)", "ωB97M-V": -1.09, "PBE0-D3(BJ)": -0.96, "r²SCAN-D4": -0.86, "B2GP-PLYP-D3(BJ)": -1.04, "CCSD(T)": -1.15}, {"member": "e⁻ + InHI → InH + I⁻ (X = I)", "ωB97M-V": -1.39, "PBE0-D3(BJ)": -1.23, "r²SCAN-D4": -1.16, "B2GP-PLYP-D3(BJ)": -1.26, "CCSD(T)": -1.44}, {"member": "e⁻ + InH(NH2) → InH + NH2⁻ (X = NH2, amido)", "ωB97M-V": 0.98, "PBE0-D3(BJ)": 1.1, "r²SCAN-D4": 1.17, "B2GP-PLYP-D3(BJ)": 0.97, "CCSD(T)": 0.89}, {"member": "e⁻ + InH(NMe2) → InH + NMe2⁻ (X = NMe2, dimethylamido)", "ωB97M-V": 0.58, "PBE0-D3(BJ)": 0.65, "r²SCAN-D4": 0.69, "B2GP-PLYP-D3(BJ)": 0.65, "CCSD(T)": 0.59}, {"member": "e⁻ + InH(NEtMe) → InH + NEtMe⁻ (X = NEtMe, ethylmethylamido)", "ωB97M-V": 0.48, "PBE0-D3(BJ)": 0.56, "r²SCAN-D4": 0.6, "B2GP-PLYP-D3(BJ)": 0.55, "CCSD(T)": 0.48}, {"member": "e⁻ + InH(NEt2) → InH + NEt2⁻ (X = NEt2, diethylamido)", "ωB97M-V": 0.37, "PBE0-D3(BJ)": 0.45, "r²SCAN-D4": 0.48, "B2GP-PLYP-D3(BJ)": 0.45, "CCSD(T)": 0.37}, {"member": "e⁻ + InH(OH) → InH + OH⁻ (X = OH, hydroxo)", "ωB97M-V": 0.71, "PBE0-D3(BJ)": 0.82, "r²SCAN-D4": 0.95, "B2GP-PLYP-D3(BJ)": 0.66, "CCSD(T)": 0.62}, {"member": "e⁻ + InH(OMe) → InH + OCH3⁻ (X = OMe, methoxo)", "ωB97M-V": 0.3, "PBE0-D3(BJ)": 0.36, "r²SCAN-D4": 0.48, "B2GP-PLYP-D3(BJ)": 0.33, "CCSD(T)": 0.28}, {"member": "e⁻ + InH(OEt) → InH + OEt⁻ (X = OEt, ethoxo)", "ωB97M-V": 0.21, "PBE0-D3(BJ)": 0.27, "r²SCAN-D4": 0.37, "B2GP-PLYP-D3(BJ)": 0.24, "CCSD(T)": 0.18}, {"member": "e⁻ + InH(OiPr) → InH + OiPr⁻ (X = OiPr, isopropoxo)", "ωB97M-V": 0.14, "PBE0-D3(BJ)": 0.22, "r²SCAN-D4": 0.31, "B2GP-PLYP-D3(BJ)": 0.18, "CCSD(T)": 0.11}, {"member": "e⁻ + InH(OtBu) → InH + OtBu⁻ (X = OtBu, tert-butoxo)", "ωB97M-V": 0.12, "PBE0-D3(BJ)": 0.21, "r²SCAN-D4": 0.3, "B2GP-PLYP-D3(BJ)": 0.18, "CCSD(T)": 0.09}], "agreement": {"margin": 0.05, "all methods": {"on_each_member's_sign": {"agree": 16, "disagree": 0}, "on_each_pair's_order": {"agree": 109, "disagree": 1, "too_close_to_tell": 10}}, "PBE0-D3(BJ) against ωB97M-V": {"on_each_member's_sign": {"agree": 16, "disagree": 0}, "on_each_pair's_order": {"agree": 115, "disagree": 0, "too_close_to_tell": 5}, "mean_difference": 0.105, "mean_absolute_difference_as_percent_of_the_mean_size": 16.1, "mean_absolute_difference_in_changes_between_members_as_percent_of_their_mean_size": 4.6}, "r²SCAN-D4 against ωB97M-V": {"on_each_member's_sign": {"agree": 16, "disagree": 0}, "on_each_pair's_order": {"agree": 114, "disagree": 0, "too_close_to_tell": 6}, "mean_difference": 0.182, "mean_absolute_difference_as_percent_of_the_mean_size": 27.8, "mean_absolute_difference_in_changes_between_members_as_percent_of_their_mean_size": 7.1}, "B2GP-PLYP-D3(BJ) against ωB97M-V": {"on_each_member's_sign": {"agree": 16, "disagree": 0}, "on_each_pair's_order": {"agree": 113, "disagree": 0, "too_close_to_tell": 7}, "mean_difference": 0.0388, "mean_absolute_difference_as_percent_of_the_mean_size": 8.0, "mean_absolute_difference_in_changes_between_members_as_percent_of_their_mean_size": 7.0}, "CCSD(T) against ωB97M-V": {"on_each_member's_sign": {"agree": 16, "disagree": 0}, "on_each_pair's_order": {"agree": 114, "disagree": 0, "too_close_to_tell": 6}, "mean_difference": -0.0431, "mean_absolute_difference_as_percent_of_the_mean_size": 6.8, "mean_absolute_difference_in_changes_between_members_as_percent_of_their_mean_size": 4.7}}}, {"quantity": "the threshold at 0 K of dissociative ionisation, in eV", "methods_and_checks": ["A threshold is the least energy that an electron has to bring for the parts at rest, with no barrier or resonance calculated, and a negative one means that the step gives out energy. Single points in PySCF, in a triple-zeta basis with diffuse functions (quadruple zeta for CCSD(T)), on ωB97X-D3(BJ) structures, with a shared spin–orbit shift and, unless the value is vertical, zero-point energy. A member may never have been made. Each ion has the lowest form that any start reached. Other isomers weren't searched for, and may lie lower. The check that follows covers only the members that are marked as within it. On 16 measured thresholds of dissociative ionisation (of halomethanes, three hydrides and three carbonyls), ωB97M-V is off by a mean of 0.25 eV (2.1%), which passes the limit of 3% that was set beforehand, as do its trends."], "members": [{"member": "e⁻ + InH2 → InH⁺ + H + 2 e⁻ (X = H)", "ωB97M-V": 9.48, "PBE0-D3(BJ)": 9.34, "r²SCAN-D4": 9.44, "B2GP-PLYP-D3(BJ)": 9.25, "CCSD(T)": 9.4}, {"member": "e⁻ + InHMe → InH⁺ + CH3 + 2 e⁻ (X = Me)", "ωB97M-V": 9.17, "PBE0-D3(BJ)": 9.07, "r²SCAN-D4": 8.99, "B2GP-PLYP-D3(BJ)": 9.0, "CCSD(T)": 9.09}, {"member": "e⁻ + InHEt → InH⁺ + C2H5 + 2 e⁻ (X = Et)", "ωB97M-V": 8.94, "PBE0-D3(BJ)": 8.84, "r²SCAN-D4": 8.76, "B2GP-PLYP-D3(BJ)": 8.82, "CCSD(T)": 8.91}, {"member": "e⁻ + InHF → InH⁺ + F + 2 e⁻ (X = F)", "ωB97M-V": 11.61, "PBE0-D3(BJ)": 11.48, "r²SCAN-D4": 11.7, "B2GP-PLYP-D3(BJ)": 11.5, "CCSD(T)": 11.59}, {"member": "e⁻ + InHCl → InH⁺ + Cl + 2 e⁻ (X = Cl)", "ωB97M-V": 10.74, "PBE0-D3(BJ)": 10.7, "r²SCAN-D4": 10.81, "B2GP-PLYP-D3(BJ)": 10.6, "CCSD(T)": 10.65}, {"member": "e⁻ + InHBr → InH⁺ + Br + 2 e⁻ (X = Br)", "ωB97M-V": 10.16, "PBE0-D3(BJ)": 10.23, "r²SCAN-D4": 10.34, "B2GP-PLYP-D3(BJ)": 10.14, "CCSD(T)": 10.15}, {"member": "e⁻ + InHI → InH⁺ + I + 2 e⁻ (X = I)", "ωB97M-V": 9.56, "PBE0-D3(BJ)": 9.66, "r²SCAN-D4": 9.73, "B2GP-PLYP-D3(BJ)": 9.6, "CCSD(T)": 9.54}, {"member": "e⁻ + InH(NH2) → InH⁺ + NH2 + 2 e⁻ (X = NH2, amido)", "ωB97M-V": 9.68, "PBE0-D3(BJ)": 9.56, "r²SCAN-D4": 9.58, "B2GP-PLYP-D3(BJ)": 9.56, "CCSD(T)": 9.64}, {"member": "e⁻ + InH(NMe2) → InH⁺ + NMe2 + 2 e⁻ (X = NMe2, dimethylamido)", "ωB97M-V": 9.07, "PBE0-D3(BJ)": 8.97, "r²SCAN-D4": 8.97, "B2GP-PLYP-D3(BJ)": 9.06, "CCSD(T)": 9.14}, {"member": "e⁻ + InH(NEtMe) → InH⁺ + NEtMe + 2 e⁻ (X = NEtMe, ethylmethylamido)", "ωB97M-V": 9.07, "PBE0-D3(BJ)": 8.97, "r²SCAN-D4": 8.98, "B2GP-PLYP-D3(BJ)": 9.06, "CCSD(T)": 9.14}, {"member": "e⁻ + InH(NEt2) → InH⁺ + NEt2 + 2 e⁻ (X = NEt2, diethylamido)", "ωB97M-V": 9.06, "PBE0-D3(BJ)": 8.96, "r²SCAN-D4": 8.96, "B2GP-PLYP-D3(BJ)": 9.07, "CCSD(T)": 9.14}, {"member": "e⁻ + InH(OH) → InH⁺ + OH + 2 e⁻ (X = OH, hydroxo)", "ωB97M-V": 10.43, "PBE0-D3(BJ)": 10.32, "r²SCAN-D4": 10.45, "B2GP-PLYP-D3(BJ)": 10.35, "CCSD(T)": 10.43}, {"member": "e⁻ + InH(OMe) → InH⁺ + OCH3 + 2 e⁻ (X = OMe, methoxo)", "ωB97M-V": 9.78, "PBE0-D3(BJ)": 9.65, "r²SCAN-D4": 9.75, "B2GP-PLYP-D3(BJ)": 9.78, "CCSD(T)": 9.86}, {"member": "e⁻ + InH(OEt) → InH⁺ + OEt + 2 e⁻ (X = OEt, ethoxo)", "note": "OEt keeps 1 imaginary mode, of up to 64i cm⁻¹, which pushing the atoms that way didn't remove.", "ωB97M-V": 9.78, "PBE0-D3(BJ)": 9.65, "r²SCAN-D4": 9.75, "B2GP-PLYP-D3(BJ)": 9.79, "CCSD(T)": 9.87}, {"member": "e⁻ + InH(OiPr) → InH⁺ + OiPr + 2 e⁻ (X = OiPr, isopropoxo)", "ωB97M-V": 9.89, "PBE0-D3(BJ)": 9.77, "r²SCAN-D4": 9.86, "B2GP-PLYP-D3(BJ)": 9.9, "CCSD(T)": 9.97}, {"member": "e⁻ + InH(OtBu) → InH⁺ + OtBu + 2 e⁻ (X = OtBu, tert-butoxo)", "ωB97M-V": 9.92, "PBE0-D3(BJ)": 9.8, "r²SCAN-D4": 9.89, "B2GP-PLYP-D3(BJ)": 9.95, "CCSD(T)": 10.01}], "agreement": {"margin": 0.05, "all methods": {"on_each_member's_sign": {"agree": 16, "disagree": 0}, "on_each_pair's_order": {"agree": 109, "disagree": 4, "too_close_to_tell": 7}}, "PBE0-D3(BJ) against ωB97M-V": {"on_each_member's_sign": {"agree": 16, "disagree": 0}, "on_each_pair's_order": {"agree": 112, "disagree": 1, "too_close_to_tell": 7}, "mean_difference": -0.0856, "mean_absolute_difference_as_percent_of_the_mean_size": 1.1, "mean_absolute_difference_in_changes_between_members_as_percent_of_their_mean_size": 8.2}, "r²SCAN-D4 against ωB97M-V": {"on_each_member's_sign": {"agree": 16, "disagree": 0}, "on_each_pair's_order": {"agree": 109, "disagree": 1, "too_close_to_tell": 10}, "mean_difference": -0.0237, "mean_absolute_difference_as_percent_of_the_mean_size": 0.9, "mean_absolute_difference_in_changes_between_members_as_percent_of_their_mean_size": 15.6}, "B2GP-PLYP-D3(BJ) against ωB97M-V": {"on_each_member's_sign": {"agree": 16, "disagree": 0}, "on_each_pair's_order": {"agree": 111, "disagree": 3, "too_close_to_tell": 6}, "mean_difference": -0.0569, "mean_absolute_difference_as_percent_of_the_mean_size": 0.7, "mean_absolute_difference_in_changes_between_members_as_percent_of_their_mean_size": 11.8}, "CCSD(T) against ωB97M-V": {"on_each_member's_sign": {"agree": 16, "disagree": 0}, "on_each_pair's_order": {"agree": 112, "disagree": 0, "too_close_to_tell": 8}, "mean_difference": 0.0119, "mean_absolute_difference_as_percent_of_the_mean_size": 0.6, "mean_absolute_difference_in_changes_between_members_as_percent_of_their_mean_size": 9.8}}}, {"quantity": "the threshold at 0 K of dissociative attachment, with the electron on what remains, in eV", "methods_and_checks": ["A threshold is the least energy that an electron has to bring for the parts at rest, with no barrier or resonance calculated, and a negative one means that the step gives out energy. Single points in PySCF, in a triple-zeta basis with diffuse functions (quadruple zeta for CCSD(T)), on ωB97X-D3(BJ) structures, with a shared spin–orbit shift and, unless the value is vertical, zero-point energy. A member may never have been made. Each ion has the lowest form that any start reached. Other isomers weren't searched for, and may lie lower. Thresholds of attachment aren't checked against measurements."], "members": [{"member": "e⁻ + InH2 → InH⁻ + H (X = H)", "ωB97M-V": 1.19, "PBE0-D3(BJ)": 1.05, "r²SCAN-D4": 1.1, "B2GP-PLYP-D3(BJ)": 1.06, "CCSD(T)": 1.07}, {"member": "e⁻ + InHMe → InH⁻ + CH3 (X = Me)", "ωB97M-V": 0.89, "PBE0-D3(BJ)": 0.78, "r²SCAN-D4": 0.66, "B2GP-PLYP-D3(BJ)": 0.81, "CCSD(T)": 0.76}, {"member": "e⁻ + InHEt → InH⁻ + C2H5 (X = Et)", "ωB97M-V": 0.66, "PBE0-D3(BJ)": 0.55, "r²SCAN-D4": 0.43, "B2GP-PLYP-D3(BJ)": 0.63, "CCSD(T)": 0.58}, {"member": "e⁻ + InHF → InH⁻ + F (X = F)", "ωB97M-V": 3.32, "PBE0-D3(BJ)": 3.19, "r²SCAN-D4": 3.36, "B2GP-PLYP-D3(BJ)": 3.31, "CCSD(T)": 3.26}, {"member": "e⁻ + InHCl → InH⁻ + Cl (X = Cl)", "ωB97M-V": 2.45, "PBE0-D3(BJ)": 2.4, "r²SCAN-D4": 2.48, "B2GP-PLYP-D3(BJ)": 2.41, "CCSD(T)": 2.32}, {"member": "e⁻ + InHBr → InH⁻ + Br (X = Br)", "ωB97M-V": 1.88, "PBE0-D3(BJ)": 1.93, "r²SCAN-D4": 2.01, "B2GP-PLYP-D3(BJ)": 1.95, "CCSD(T)": 1.82}, {"member": "e⁻ + InHI → InH⁻ + I (X = I)", "ωB97M-V": 1.28, "PBE0-D3(BJ)": 1.37, "r²SCAN-D4": 1.39, "B2GP-PLYP-D3(BJ)": 1.41, "CCSD(T)": 1.21}, {"member": "e⁻ + InH(NH2) → InH⁻ + NH2 (X = NH2, amido)", "ωB97M-V": 1.39, "PBE0-D3(BJ)": 1.27, "r²SCAN-D4": 1.24, "B2GP-PLYP-D3(BJ)": 1.37, "CCSD(T)": 1.32}, {"member": "e⁻ + InH(NMe2) → InH⁻ + NMe2 (X = NMe2, dimethylamido)", "ωB97M-V": 0.79, "PBE0-D3(BJ)": 0.67, "r²SCAN-D4": 0.64, "B2GP-PLYP-D3(BJ)": 0.87, "CCSD(T)": 0.81}, {"member": "e⁻ + InH(NEtMe) → InH⁻ + NEtMe (X = NEtMe, ethylmethylamido)", "ωB97M-V": 0.78, "PBE0-D3(BJ)": 0.68, "r²SCAN-D4": 0.65, "B2GP-PLYP-D3(BJ)": 0.87, "CCSD(T)": 0.82}, {"member": "e⁻ + InH(NEt2) → InH⁻ + NEt2 (X = NEt2, diethylamido)", "ωB97M-V": 0.77, "PBE0-D3(BJ)": 0.66, "r²SCAN-D4": 0.63, "B2GP-PLYP-D3(BJ)": 0.88, "CCSD(T)": 0.81}, {"member": "e⁻ + InH(OH) → InH⁻ + OH (X = OH, hydroxo)", "ωB97M-V": 2.15, "PBE0-D3(BJ)": 2.02, "r²SCAN-D4": 2.11, "B2GP-PLYP-D3(BJ)": 2.16, "CCSD(T)": 2.11}, {"member": "e⁻ + InH(OMe) → InH⁻ + OCH3 (X = OMe, methoxo)", "ωB97M-V": 1.5, "PBE0-D3(BJ)": 1.36, "r²SCAN-D4": 1.42, "B2GP-PLYP-D3(BJ)": 1.59, "CCSD(T)": 1.53}, {"member": "e⁻ + InH(OEt) → InH⁻ + OEt (X = OEt, ethoxo)", "note": "OEt keeps 1 imaginary mode, of up to 64i cm⁻¹, which pushing the atoms that way didn't remove.", "ωB97M-V": 1.49, "PBE0-D3(BJ)": 1.35, "r²SCAN-D4": 1.41, "B2GP-PLYP-D3(BJ)": 1.6, "CCSD(T)": 1.54}, {"member": "e⁻ + InH(OiPr) → InH⁻ + OiPr (X = OiPr, isopropoxo)", "ωB97M-V": 1.61, "PBE0-D3(BJ)": 1.47, "r²SCAN-D4": 1.53, "B2GP-PLYP-D3(BJ)": 1.71, "CCSD(T)": 1.65}, {"member": "e⁻ + InH(OtBu) → InH⁻ + OtBu (X = OtBu, tert-butoxo)", "ωB97M-V": 1.64, "PBE0-D3(BJ)": 1.5, "r²SCAN-D4": 1.55, "B2GP-PLYP-D3(BJ)": 1.76, "CCSD(T)": 1.68}], "agreement": {"margin": 0.05, "all methods": {"on_each_member's_sign": {"agree": 16, "disagree": 0}, "on_each_pair's_order": {"agree": 109, "disagree": 4, "too_close_to_tell": 7}}, "PBE0-D3(BJ) against ωB97M-V": {"on_each_member's_sign": {"agree": 16, "disagree": 0}, "on_each_pair's_order": {"agree": 112, "disagree": 1, "too_close_to_tell": 7}, "mean_difference": -0.0962, "mean_absolute_difference_as_percent_of_the_mean_size": 7.7, "mean_absolute_difference_in_changes_between_members_as_percent_of_their_mean_size": 8.1}, "r²SCAN-D4 against ωB97M-V": {"on_each_member's_sign": {"agree": 16, "disagree": 0}, "on_each_pair's_order": {"agree": 109, "disagree": 1, "too_close_to_tell": 10}, "mean_difference": -0.0738, "mean_absolute_difference_as_percent_of_the_mean_size": 7.6, "mean_absolute_difference_in_changes_between_members_as_percent_of_their_mean_size": 15.3}, "B2GP-PLYP-D3(BJ) against ωB97M-V": {"on_each_member's_sign": {"agree": 16, "disagree": 0}, "on_each_pair's_order": {"agree": 111, "disagree": 3, "too_close_to_tell": 6}, "mean_difference": 0.0375, "mean_absolute_difference_as_percent_of_the_mean_size": 5.1, "mean_absolute_difference_in_changes_between_members_as_percent_of_their_mean_size": 11.6}, "CCSD(T) against ωB97M-V": {"on_each_member's_sign": {"agree": 16, "disagree": 0}, "on_each_pair's_order": {"agree": 112, "disagree": 1, "too_close_to_tell": 7}, "mean_difference": -0.0313, "mean_absolute_difference_as_percent_of_the_mean_size": 4.3, "mean_absolute_difference_in_changes_between_members_as_percent_of_their_mean_size": 9.8}}}]}